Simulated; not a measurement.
{"formula": "KMnTc2O8", "space_group": "P-3m1", "property": "optical response and colour of a metal", "method": {"name": "r²SCAN", "program": "dft", "known_error": "In our tests on 21 metals, its reflectance near 633 nm missed the measured one by 4 percentage points in the median, but by 19 to 28 in copper, TiN and AuAl₂, and in an earlier test by 38 in VN."}, "notes": ["The spectrum is that of independent particles, without local fields or spin–orbit coupling. The free electrons' damping isn't calculated, but taken as 0.1 eV. The transitions between bands are smeared by 0.1 eV, and their lifetimes, which would smooth peaks and dips, are left out.", "A reflectance is a flat surface's at normal incidence, and the colour is that of its mirror reflection in daylight. They and ε are means over polarisations. The film is free-standing and has that mean ε, and the sunlight is AM1.5G. The sphere is far smaller than the wavelength, and a value for a range is a mean over photon energy. The dip is the lowest clear local minimum from 390 to 750 nm, and its place is only rough.", "These are the figures of the magnetic order that is given, and can change much with that order. The plasma energy and colour can be far off if the moments are false.", "The lowest plasmon is taken as the first energy at which ε₁ rises through zero with an ε₂ under 2, or under 5 if that zero is sharp. The strongest peak of energy loss can lie far higher.", "The remaining notes are on the crystal's structure and ground state.", "Without a U, r²SCAN can turn an insulating oxide or halide with moments into a metal.", "r²SCAN can give a metal moments that are too large, or that the real one lacks, and can choose the wrong order."], "caution": "Some of these results are doubtful; see the notes after them.", "values": {"unscreened_plasma_energy_of_free_electrons_eV": 1.0, "least_unscreened_plasma_energy_over_polarisations_eV": 0.37, "polarisation_of_plasmon_and_onset": "across c", "lowest_plasmon_eV": 0.76, "interband_onset_eV": null, "width_of_clear_window_above_plasmon_eV": 0.87, "reflectance_percent": {"450 nm": 19, "550 nm": 11, "633 nm": 19, "650 nm": 21}, "permittivity_at_633_nm": {"ε1": 3.2, "ε2": 3.5}, "dip_in_reflectance": {"wavelength_nm": 590, "reflectance_percent": 9}, "interband_ε2": {"0.5 eV": 6.1, "0.75 eV": 0.03, "1 eV": 0.0, "1.25 eV": 0.0, "1.5 eV": 0.12, "2 eV": 2.6, "3 eV": 2.7, "5 eV": 2.8}, "colour_CIELAB": {"L*": 42, "a*": 10, "b*": -15, "C*": 18}, "sunlight_absorbed_by_an_opaque_piece_percent": 82, "daylight_through_a_10_nm_film_percent": 90, "width_of_hyperbolic_range_eV": 0.0, "absorption_of_a_small_sphere_in_water_um2_per_um3": {"400 to 700 nm": 3.9, "700 to 1350 nm": 0.65}, "mean_interband_ε2_from_800_to_2500_nm": 0.52}, "structure": {"cell": {"a": 5.711, "c": 7.131}, "sites": [["K", "1a", 0, 0, 0], ["Mn", "1b", 0, 0, 0.5], ["Tc", "2d", "1/3", "2/3", 0.2426], ["O", "2d", "1/3", "2/3", 0.0019], ["O", "6i", 0.1664, 0.8336, 0.323]], "relaxed_in": "r²SCAN", "starting_structure": "a calculated one from the Alexandria database"}, "ground_state": {"method": "r²SCAN", "program": "dft", "energy_above_hull_meV_per_atom": 115, "magnetic_order": "ferromagnetic", "kind_of_order_is_decided_in_this_method": false}, "notes_on_the_results": {"notes": ["The free electrons' plasma energy is 1.00 eV (1.2 across c and 0.4 along c). The plasmon is given for light polarised across c, where the crystal conducts best. With the transitions between bands, the lowest plasmon lies at 0.76 eV, where that polarisation's ε₁ rises through zero and ε₂, with the free electrons' part, is 0.34. By axis, the lowest plasmons are: 0.76 eV across c and 0.75 eV along c.", "Up to 8 eV, the mean ε₂ of the transitions between bands has 5 peaks, of which the lowest in energy and the most prominent are 4.0 at 1.9 eV, 5.0 at 3.3 eV, 8.3 at 3.9 eV and 3.5 at 6.8 eV. For light polarised across c, the ε₂ of the transitions between bands is already over 1 at 0.3 eV, the lowest energy that is looked at, so no onset is given. But it falls under 1 higher up. Counting only energies below 5 eV, it stays there longest from 0.60 eV, and that stretch ends at 1.63 eV. It stays under 1 from the plasmon up to 1.63 eV, which is a clear window of 0.87 eV.", "At 633 nm, depending on the polarisation, it reflects 21% across c and 15% along c, a contrast of 7 points by the unrounded values.", "Between 0.5 and 5 eV, a small sphere of it in water absorbs with its most prominent peak at 0.63 eV, where its cross-section for each volume is 40 μm² per μm³ and ε is −3.0 + 1.2i for the polarisation that absorbs most. The sphere's plasmon needs ε₁ near −3.5 and a small ε₂.", "From 7.01 eV to 7.20 eV, ε₁ is negative for one polarisation and positive for another, and that is the widest of several such stretches. But to count as hyperbolic it has to be larger in size than ε₂ in both, and no such range is 0.05 eV wide. Within that stretch it comes nearest at 7.12 eV, where ε is 1.6 + 1.9i across c and −0.34 + 3.0i along c.", "Along the direction that has next to no free electrons, ε₁ is negative near 0.6 eV, just above a strong transition between bands. Local fields would move that resonance up, and its lifetime, which the smearing here gives no far tail, would weaken it. So a contrast, a colour or a hyperbolic range that rests on it is unreliable.", "The remaining notes are on the crystal's structure and ground state.", "The magnetic order is undecided, since the lowest states are too close to rank with confidence.", "The Mn ions lie on a symmetry axis and, by a rough count from the net moment, may have their d level partly filled. Uniform strains that split it led to no clearly lower state, but no run started from a Jahn–Teller distortion that alternates from ion to ion. So r²SCAN could have missed a gap that needs such a distortion, or an order of the orbitals or charges.", "The ground state's Fermi level lies about 0.3 eV above a gap of about 0.9 eV, with 1 electron between them for every 12 atoms."]}, "run_times": {"this_property": ["r²SCAN single point with independent-particle optics (12 atoms, 525 k-points, 128 bands, k·p interpolation between the k-points, spin-polarised): 19 s on 16 vCPUs (AMD EPYC)."]}}